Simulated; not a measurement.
{"series": "recombinative desorption, as the site changes (reaction: I* + H* → HI(g); crystal: Si; face: (110); cover of the other sites: H)", "what_changes": "the site", "about": "These values are gathered from the members' own records, and the series may have further members that aren't given here. A pair of members is compared in the methods that have both. The methods disagree on it if two put it in opposite orders, each by more than any stated margin, and it's otherwise too close to tell if one is within that margin. Signs are counted likewise. A percentage is null where the mean size is within the margin. Agreement between methods doesn't show that they're right.", "quantities": [{"quantity": "the largest rise on the whole way from the reactants to the products, any desorption included, in eV", "methods_and_checks": ["Plane-wave PAW DFT on slabs in the DFT code, with no zero-point terms. A learned potential proposed the structures, r²SCAN+rVV10 converged them, and any other method is a single point on those. This sort of step missed our check against measurements. Against 6 measured barriers to the desorption of H₂ from Si, Ge and diamond, and of HCl and HBr from Ge, with zero-point terms added and the lowest of our mechanisms for each, r²SCAN+rVV10 was off by 0.33 eV on average (15% of their mean size), and too high in 4. On the same structures the error was 0.34 eV (15%) in HSE06-D3(BJ), 0.43 eV (19%) in rev-vdW-DF2, 0.49 eV (21%) in RPBE. Of 8 differences over 0.3 eV between those cases, r²SCAN+rVV10 had the right sign in 8, and was off by 0.63 eV (39%) on average. Most of the references rest on desorption peaks with an assumed prefactor, and are uncertain by about 15%. The largest misses, on diamond, are each for one mechanism. RPBE has no dispersion term, so can put a state that dispersion binds, as it does a large adsorbed molecule, far too high. The methods' agreement is therefore also counted without it."], "members": [{"member": "at two bonded surface atoms (Si–I and Si–H)", "note": "Its own record lists a doubt.", "r²SCAN+rVV10": 3.16, "HSE06-D3(BJ)": 3.29, "rev-vdW-DF2": 3.1, "RPBE": 2.6}, {"member": "at two top atoms that face each other across a trough (Si–I and Si–H)", "note": "No saddle was found.", "r²SCAN+rVV10": 3.17, "HSE06-D3(BJ)": 3.32, "rev-vdW-DF2": 3.11, "RPBE": 2.57}], "agreement": {"margin": 0.03, "all methods but RPBE": {"on_each_member's_sign": {"agree": 2, "disagree": 0}, "on_each_pair's_order": {"agree": 0, "disagree": 0, "too_close_to_tell": 1}}, "all methods": {"on_each_member's_sign": {"agree": 2, "disagree": 0}, "on_each_pair's_order": {"agree": 0, "disagree": 0, "too_close_to_tell": 1}}, "HSE06-D3(BJ) against r²SCAN+rVV10": {"on_each_member's_sign": {"agree": 2, "disagree": 0}, "on_each_pair's_order": {"agree": 0, "disagree": 0, "too_close_to_tell": 1}, "mean_difference": 0.14, "mean_absolute_difference_as_percent_of_the_mean_size": 4.4, "mean_absolute_difference_in_changes_between_members_as_percent_of_their_mean_size": null}, "rev-vdW-DF2 against r²SCAN+rVV10": {"on_each_member's_sign": {"agree": 2, "disagree": 0}, "on_each_pair's_order": {"agree": 0, "disagree": 0, "too_close_to_tell": 1}, "mean_difference": -0.06, "mean_absolute_difference_as_percent_of_the_mean_size": 1.9, "mean_absolute_difference_in_changes_between_members_as_percent_of_their_mean_size": null}, "RPBE against r²SCAN+rVV10": {"on_each_member's_sign": {"agree": 2, "disagree": 0}, "on_each_pair's_order": {"agree": 0, "disagree": 0, "too_close_to_tell": 1}, "mean_difference": -0.58, "mean_absolute_difference_as_percent_of_the_mean_size": 18.3, "mean_absolute_difference_in_changes_between_members_as_percent_of_their_mean_size": null}}}, {"quantity": "the reaction energy, in eV", "methods_and_checks": ["Plane-wave PAW DFT on slabs in the DFT code, with no zero-point terms. A learned potential proposed the structures, r²SCAN+rVV10 converged them, and any other method is a single point on those. This sort of step missed our check against measurements. Against 6 measured barriers to the desorption of H₂ from Si, Ge and diamond, and of HCl and HBr from Ge, with zero-point terms added and the lowest of our mechanisms for each, r²SCAN+rVV10 was off by 0.33 eV on average (15% of their mean size), and too high in 4. On the same structures the error was 0.34 eV (15%) in HSE06-D3(BJ), 0.43 eV (19%) in rev-vdW-DF2, 0.49 eV (21%) in RPBE. Of 8 differences over 0.3 eV between those cases, r²SCAN+rVV10 had the right sign in 8, and was off by 0.63 eV (39%) on average. Most of the references rest on desorption peaks with an assumed prefactor, and are uncertain by about 15%. The largest misses, on diamond, are each for one mechanism. RPBE has no dispersion term, so can put a state that dispersion binds, as it does a large adsorbed molecule, far too high. The methods' agreement is therefore also counted without it."], "members": [{"member": "at two bonded surface atoms (Si–I and Si–H)", "note": "Its own record lists a doubt.", "r²SCAN+rVV10": 3.16, "HSE06-D3(BJ)": 3.29, "rev-vdW-DF2": 3.1, "RPBE": 2.57}, {"member": "at two top atoms that face each other across a trough (Si–I and Si–H)", "r²SCAN+rVV10": 3.17, "HSE06-D3(BJ)": 3.32, "rev-vdW-DF2": 3.11, "RPBE": 2.57}], "agreement": {"margin": 0.03, "all methods but RPBE": {"on_each_member's_sign": {"agree": 2, "disagree": 0}, "on_each_pair's_order": {"agree": 0, "disagree": 0, "too_close_to_tell": 1}}, "all methods": {"on_each_member's_sign": {"agree": 2, "disagree": 0}, "on_each_pair's_order": {"agree": 0, "disagree": 0, "too_close_to_tell": 1}}, "HSE06-D3(BJ) against r²SCAN+rVV10": {"on_each_member's_sign": {"agree": 2, "disagree": 0}, "on_each_pair's_order": {"agree": 0, "disagree": 0, "too_close_to_tell": 1}, "mean_difference": 0.14, "mean_absolute_difference_as_percent_of_the_mean_size": 4.4, "mean_absolute_difference_in_changes_between_members_as_percent_of_their_mean_size": null}, "rev-vdW-DF2 against r²SCAN+rVV10": {"on_each_member's_sign": {"agree": 2, "disagree": 0}, "on_each_pair's_order": {"agree": 0, "disagree": 0, "too_close_to_tell": 1}, "mean_difference": -0.06, "mean_absolute_difference_as_percent_of_the_mean_size": 1.9, "mean_absolute_difference_in_changes_between_members_as_percent_of_their_mean_size": null}, "RPBE against r²SCAN+rVV10": {"on_each_member's_sign": {"agree": 2, "disagree": 0}, "on_each_pair's_order": {"agree": 0, "disagree": 0, "too_close_to_tell": 1}, "mean_difference": -0.595, "mean_absolute_difference_as_percent_of_the_mean_size": 18.8, "mean_absolute_difference_in_changes_between_members_as_percent_of_their_mean_size": null}}}]}